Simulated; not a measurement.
{"formula": "Mn3OF5", "space_group": "P2/m", "property": "Bader charges", "method": {"name": "r²SCAN+U (U = 1.7 eV on Mn), with Bader's analysis of the density", "program": "our DFT code", "known_error": "In our tests on over 100 crystals, our DFT code's and VASP's mean charges of an element differed by 0.01 e in the median, and by about 0.3 e at most, in perchlorates, where our DFT code's match a calculation with all the electrons."}, "notes": ["Sites are numbered by element in the order of the structure's list, and are given only where an element's atoms differ by 0.05 e or more.", "A Bader charge is not an oxidation state: in a salt it's usually smaller, and in an alloy it also counts how the atoms share the space.", "Our own script averages the atoms' charges, and gives any maximum of the density on a bond between two like atoms of a non-metal or metalloid to those atoms.", "The remaining notes are on the crystal's structure and ground state.", "In our tests on five chlorides and bromides, the gap in r²SCAN with a U was up to 1.5 eV too narrow. We have tested no fluoride, whose gap may be several eV too narrow.", "r²SCAN+U can choose the wrong magnetic order, or give one to a crystal that really has none."], "caution": "The crystal's structure or ground state is in some doubt; see the notes after the results.", "structure": {"cell": {"a": 4.879, "b": 3.158, "c": 14.548, "beta": 92.53}, "sites": [["Mn", "1a", 0, 0, 0], ["Mn", "1h", 0.5, 0.5, 0.5], ["Mn", "2m", 0.0164, 0, 0.672], ["Mn", "2n", 0.4781, 0.5, 0.825], ["O", "2m", 0.3027, 0, 0.7669], ["F", "2m", 0.2928, 0, 0.43], ["F", "2m", 0.3152, 0, 0.1083], ["F", "2n", 0.1896, 0.5, 0.2684], ["F", "2n", 0.1935, 0.5, 0.598], ["F", "2n", 0.2075, 0.5, 0.9394]], "relaxed_in": "r²SCAN+U (U = 1.7 eV on Mn)", "starting_structure": "a calculated one from the Materials Project"}, "values": {"mean_charges_e": {"Mn": 1.74, "O": -1.16, "F": -0.81}, "charges_of_unlike_sites_e": {"Mn1": 1.67, "Mn2": 1.67, "Mn3": 1.76, "Mn4": 1.8}, "mean_basin_volumes_Å3": {"Mn": 9.3, "O": 14.6, "F": 13.9}}, "ground_state": {"method": "r²SCAN+U", "program": "our DFT code", "energy_above_hull_meV_per_atom": 46, "magnetic_order": "antiferromagnetic"}, "notes_on_the_results": {"notes": ["The remaining notes are on the crystal's structure and ground state.", "Another structure of this formula, one from the Materials Project in space group C2/m, lies 24 meV per atom below the crystal."]}, "run_times": {"this_property": ["Our DFT code, r²SCAN+U single point with Bader charges (36 atoms, 216 k-points, spin-polarised): 3.5 min on 16 vCPUs (Intel Xeon)."]}}